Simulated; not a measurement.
{"formula": "Gd6FeBi2", "space_group": "P-62m", "property": "optical response and colour of a metal", "method": {"name": "r²SCAN+rVV10", "program": "dft", "known_error": "In our tests on 21 metals, its reflectance near 633 nm missed the measured one by 4 percentage points in the median, but by 19 to 28 in copper, TiN and AuAl₂, and in an earlier test by 38 in VN."}, "notes": ["The spectrum is that of independent particles, without local fields or spin–orbit coupling. The free electrons' damping isn't calculated, but taken as 0.1 eV. The transitions between bands are smeared by 0.1 eV, and their lifetimes, which would smooth peaks and dips, are left out.", "A reflectance is a flat surface's at normal incidence, and the colour is that of its mirror reflection in daylight. They and ε are means over polarisations. The film is free-standing and has that mean ε, and the sunlight is AM1.5G. The sphere is far smaller than the wavelength, and a value for a range is a mean over photon energy. The dip is the lowest clear local minimum from 390 to 750 nm, and its place is only rough.", "These are the figures of the magnetic order that is given, and can change much with that order. The plasma energy and colour can be far off if the moments are false. r²SCAN+rVV10 misplaces the f levels of Gd, so the transitions from or to them are unreliable.", "The lowest plasmon is taken as the first energy at which ε₁ rises through zero with an ε₂ under 2, or under 5 if that zero is sharp. The strongest peak of energy loss can lie far higher. Over 8 eV ε₁ often grazes zero, so the plasmon can be many eV wide, and another zero could have counted. Its energy hasn't been tested against measurement.", "The remaining notes are on the crystal's structure and ground state.", "r²SCAN+rVV10 can give a metal moments that are too large, or that the real one lacks, and can choose the wrong order."], "values": {"unscreened_plasma_energy_of_free_electrons_eV": 1.58, "least_unscreened_plasma_energy_over_polarisations_eV": 1.39, "polarisation_of_plasmon_and_onset": "along c", "lowest_plasmon_eV": 13.45, "interband_onset_eV": null, "reflectance_percent": {"450 nm": 42, "550 nm": 41, "633 nm": 42, "650 nm": 42}, "permittivity_at_633_nm": {"ε1": 5.7, "ε2": 13}, "dip_in_reflectance": {"wavelength_nm": 490, "reflectance_percent": 38}, "interband_ε2": {"0.5 eV": 22, "0.75 eV": 21, "1 eV": 25, "1.25 eV": 21, "1.5 eV": 18, "2 eV": 13, "3 eV": 12, "5 eV": 8.3}, "colour_CIELAB": {"L*": 70, "a*": 3, "b*": -1, "C*": 3}, "sunlight_absorbed_by_an_opaque_piece_percent": 55, "daylight_through_a_10_nm_film_percent": 34, "width_of_hyperbolic_range_eV": 0.0, "absorption_of_a_small_sphere_in_water_um2_per_um3": {"400 to 700 nm": 14, "700 to 1350 nm": 6.0}, "mean_interband_ε2_from_800_to_2500_nm": 21}, "structure": {"cell": {"a": 8.365, "c": 4.242}, "sites": [["Gd", "3f", 0.4112, 0, 0], ["Gd", "3g", 0.7647, 0, 0.5], ["Fe", "1a", 0, 0, 0], ["Bi", "2d", "1/3", "2/3", 0.5]], "relaxed_in": "r²SCAN+rVV10", "starting_structure": "a measured one from the Crystallography Open Database"}, "ground_state": {"method": "r²SCAN+rVV10", "program": "dft", "energy_above_hull_meV_per_atom": 0, "magnetic_order": "ferrimagnetic"}, "notes_on_the_results": {"notes": ["The free electrons' plasma energy is 1.58 eV (1.4 across c and 1.9 along c). The plasmon is given for light polarised along c, where the crystal conducts best. That polarisation's ε₁ first rises through zero at 0.35 eV, but with an ε₂ of 35 that is too damped to count as a plasmon. The lowest zero that is sharp, or has little loss, is the plasmon at 13.45 eV.", "Up to 8 eV, the mean ε₂ of the transitions between bands has local peaks of 27 at 0.9 eV and 14 at 2.8 eV. For light polarised along c, the ε₂ of the transitions between bands is already over 1 at 0.3 eV, the lowest energy that is looked at, so no onset is given. A clear window, in which it stays under 1 just above the plasmon, is looked for only where the plasmon lies under 5 eV.", "The absorption of a small sphere of it in water has no strong, clear peak between 0.5 and 5 eV, but rises to 60 μm² per μm³ by 5 eV. The sphere's plasmon needs ε₁ near −3.5 and a small ε₂.", "From 4.19 eV to 4.31 eV, ε₁ is negative for one polarisation and positive for another, and that is the widest of several such stretches. But to count as hyperbolic it has to be larger in size than ε₂ in both, and no such range is 0.05 eV wide. Within that stretch it comes nearest at 4.25 eV, where ε is −0.30 + 11i across c and 0.37 + 11i along c."]}, "run_times": {"this_property": ["r²SCAN+rVV10 single point with independent-particle optics (9 atoms, 432 k-points, 147 empty bands, spin-polarised): 86 min on 16 vCPUs (AMD EPYC)."]}}